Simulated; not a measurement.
{"formula": "AgGa2O2(AsO4)", "space_group": "C2/c", "property": "Bader charges", "method": {"name": "r²SCAN, with Bader's analysis of the density", "program": "our DFT code", "known_error": "In our tests on over 100 crystals, our DFT code's and VASP's mean charges of an element differed by 0.01 e in the median, and by about 0.3 e at most, in perchlorates, where our DFT code's match a calculation with all the electrons."}, "notes": ["Sites are numbered by element in the order of the structure's list, and are given only where an element's atoms differ by 0.05 e or more.", "A Bader charge is not an oxidation state: in a salt it's usually smaller, and in an alloy it also counts how the atoms share the space.", "Our own script averages the atoms' charges, and gives any maximum of the density on a bond between two like atoms of a non-metal or metalloid to those atoms.", "The remaining notes are on the crystal's structure and ground state.", "r²SCAN puts Cu's and Ag's filled d levels too high, so such a compound's gap is typically 0.8 to 1.5 eV too narrow, and can close."], "values": {"mean_charges_e": {"Ag": 0.72, "Ga": 2.01, "As": 2.86, "O": -1.27}, "charges_of_unlike_sites_e": {"O1": -1.24, "O2": -1.32, "O3": -1.24}, "mean_basin_volumes_Å3": {"Ag": 20.1, "Ga": 8.1, "As": 7.8, "O": 14.9}}, "structure": {"cell": {"a": 8.933, "b": 11.287, "c": 5.834, "beta": 114.7}, "sites": [["Ag", "4e", 0, 0.1002, 0.25], ["Ga", "8f", 0.1304, 0.4233, 0.1601], ["As", "4e", 0, 0.8052, 0.25], ["O", "8f", 0.0981, 0.2683, 0.0221], ["O", "8f", 0.1216, 0.4431, 0.4711], ["O", "8f", 0.1303, 0.1008, 0.6951]], "relaxed_in": "r²SCAN", "starting_structure": "a calculated one from the Alexandria database"}, "ground_state": {"method": "r²SCAN", "program": "our DFT code", "energy_above_hull_meV_per_atom": 70, "magnetic_order": "none"}, "run_times": {"this_property": ["Our DFT code, r²SCAN single point with Bader charges (20 atoms, 175 k-points): 13 s on 16 vCPUs (AMD EPYC)."]}}